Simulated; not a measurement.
{"formula": "AgGaSe2", "space_group": "I-42d", "property": "relaxed structure and ground state", "method": {"name": "RPBE", "program": "dft", "in_general": "The crystal is relaxed with density functional theory in a plane-wave PAW code, using RPBE, a GGA functional, with spin. DFT starts from a learned potential's guess (PET-MAD or PET-OMat) where that lies near the starting structure, and from the starting structure too where the guess goes far. A few collinear magnetic orders are tried wherever a moment survives, and the relaxation keeps the starting symmetry unless such an order lowers it. All this is at 0 K, for perfectly ordered crystals, without zero-point energy, spin–orbit coupling, a Hubbard U or long-range dispersion forces."}, "structure": {"cell": {"a": 6.146, "c": 11.378}, "sites": [["Ag", "4a", 0, 0, 0], ["Ga", "4b", 0, 0, 0.5], ["Se", "8d", 0.2819, 0.25, 0.125]], "relaxed_in": "RPBE", "starting_structure": "a measured one from the Crystallography Open Database", "before_relaxation": {"space_group": "I-42d", "cell": {"a": 5.973, "c": 10.88}, "sites": [["Ag", "4a", 0, 0, 0], ["Ga", "4b", 0, 0, 0.5], ["Se", "8d", 0.27, 0.25, 0.125]]}}, "values": {"volume_Å3_per_atom": 26.87, "density_g_per_cm3": 5.18, "formation_energy_eV_per_atom": -0.437, "band_gap_eV": 0.28, "least_direct_gap_eV": 0.28, "magnetic_order": "none"}, "measured": ["Measured at an unlisted temperature: a = 5.973 Å and c = 10.880 Å (Hahn et al., Zeitschrift für anorganische und allgemeine Chemie, 1953; COD 1509351). The relaxed volume is 10.7% larger. In the measured cell, the relaxed fractional coordinates put every atom within 0.08 Å of its measured place."], "notes_on_the_results": {"notes": ["Relaxed AgGaSe₂: space group I-42d, 8 atoms in the primitive cell, 26.87 Å³ per atom, 5.18 g/cm³", "Neighbours: Ag has 4 Se at 2.72 Å [AgSe₄ tetrahedron, angles 106 to 117°]. Ga has 4 Se at 2.49 Å [GaSe₄ tetrahedron]. Se has 2 Ga at 2.49 Å and 2 Ag at 2.72 Å.", "Formation energy: −0.437 eV per atom, from fcc Ag (space group Fm-3m), α-Ga (space group Cmce) and trigonal Se (space group P3_121).", "Magnetism: no moments survive from a start with parallel spins.", "Band gap (RPBE): 0.28 eV, direct, at Γ."]}, "run_times": {"this_calculation": ["RPBE single point, 5 runs (8 atoms): from 4 s (75 k-points, light settings) to 20 s (200 k-points) on 4 vCPUs (Intel Xeon), summing to 63 s.", "RPBE relaxation (8 atoms, 5×5×5 k-mesh, 6 steps): 54 s on 4 vCPUs (Intel Xeon).", "RPBE single point with band energies, 3 runs (8 atoms, 5×5×5 k-mesh): from 11 s (bands at 3 k-points) to 54 s (bands at 70 k-points) on 4 vCPUs, summing to 78 s.", "Together these used 13 vCPU-minutes."]}}